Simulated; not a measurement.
{"formula": "YTaO4", "space_group": "P2/c", "property": "quasiparticle band gap", "method": {"name": "G₀W₀ from r²SCAN, without phonons or spin–orbit coupling, but for the values that name the coupling", "program": "dft", "known_error": "In our tests on 47 oxides of early transition metals, G₀W₀ from r²SCAN was nearly always too wide: by 0.3 eV on average against ten band gaps, and by 1.2 against 37 edges of absorption. With Ti, V or Cr that is probably partly because our basis is incomplete."}, "notes": ["For the gap with spin–orbit coupling, each band edge is moved as the coupling moves it in r²SCAN.", "Excitons absorb light below this gap: by some tens of meV in a covalent semiconductor, by up to several tenths of an eV in an oxide, and by 1 to 4 eV where molecular ions or separate groups, such as NO₂⁻ or VO₄³⁻, hold them.", "The DFT code gives the quasiparticle levels, and our own scripts extrapolate them in plane waves and k-points and interpolate them onto a denser mesh of k-points.", "Coordinates of k are in the reciprocal axes of the conventional cell."], "values": {"band_gap_eV": 6.3, "gap_type": "indirect", "valence_top_at": "Γ", "conduction_bottom_at": "near k = (0.34, 0.5, 0.36)", "least_direct_gap_eV": 6.74, "least_direct_gap_at": "near k = (0.23, 0.29, 0.26)", "numerical_error_eV": 0.08, "quasiparticle_weight_at_valence_top": 0.77, "quasiparticle_weight_at_conduction_bottom": 0.82, "gap_between_the_same_states_in_r²SCAN_eV": 4.59, "gap_between_the_same_states_with_bare_exchange_eV": 15.0, "band_gap_with_spin_orbit_eV": 6.28, "least_direct_gap_with_spin_orbit_eV": 6.71}, "measured": ["Measured: band gap 5.1 eV (powder, absorption edge and luminescence excitation).", "Measured: optical gap 5.1 eV (at an unstated temperature, from absorption and luminescence, on a powder).", "Measured on YTaO4 (C2/c): optical gap 5.0 eV (single crystal, absorption edge from Tauc plots of polarized transmittance)."], "structure": {"cell": {"a": 5.115, "b": 5.459, "c": 5.305, "beta": 96.47}, "sites": [["Y", "2e", 0, 0.2339, 0.25], ["Ta", "2f", 0.5, 0.6947, 0.25], ["O", "4g", 0.2513, 0.0841, 0.5994], ["O", "4g", 0.2683, 0.4367, 0.9925]], "relaxed_in": "r²SCAN", "starting_structure": "a measured one from the Crystallography Open Database"}, "ground_state": {"method": "r²SCAN", "program": "dft", "energy_above_hull_meV_per_atom": 0, "band_gap_eV": 4.59, "band_gap_with_spin_orbit_eV": 4.56, "magnetic_order": "none"}, "notes_on_the_results": {"notes": ["On 32 k-points, with the screening and the empty bands cut off at 100 eV, G₀W₀'s gap is an unconverged 5.94 eV. Extrapolating the mesh, from 16 and 32 points, changes that by +0.01 eV. Extrapolating the basis, by runs with harder PAW files and cutoffs of up to 260 eV on a coarser mesh, and by a remainder that is fitted to higher cutoffs in small cells, changes it by +0.35 eV. An edge lies between the mesh's points, where the correction is interpolated. The numerical error is about ±0.08 eV, mostly from the basis."]}, "run_times": {"this_property": ["G₀W₀@r²SCAN quasiparticle energies with their ground state, 6 runs (12 atoms): from 33 s (4 k-points, 382 bands, 100 eV screening cutoff) to 15 min (4 k-points, 1,463 bands, 260 eV screening cutoff) on 4 vCPUs (AMD EPYC), summing to 30 min.", "r²SCAN single point with band energies, 2 runs (12 atoms, 72 k-points): 8 s (bands at 3 k-points) and 9 s (bands at 10 k-points) on 4 vCPUs (Intel Xeon).", "r²SCAN+SOC single point with band energies (12 atoms, 72 k-points, with a search for the band edges): 2.6 min on 16 vCPUs (Intel Xeon).", "Together these used 2.7 vCPU-hours."]}}